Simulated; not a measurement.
{"formula": "In0.35Sc0.65TaO4", "space_group": "P2/c", "property": "random alloy", "of": {"alloy": "In1-xScxTaO4", "x": 0.65}, "method": {"name": "r²SCAN on a special quasirandom cell of 120 atoms, at 0 K and without the entropy of mixing; the gap is HSE06's without spin–orbit coupling, self-consistent on one k-point, plus what a dense mesh adds in the end members, and with degenerate band edges averaged", "program": "Our DFT code, and icet 4.0 for the arrangement", "known_error": "In our tests on 35 oxides of early transition metals to which it gave over 4 eV, HSE06's gap was always wider than the measured one, mostly an edge of absorption, by 1.0 eV on average; in 15 alloys, mostly of tetrahedral semiconductors, its bowing was 0.2 eV off on average."}, "notes": ["A point with no name holds a band edge of an end member, and in the alloy may lie on a valley's slope.", "The gap with spin–orbit coupling is HSE06's, less the 0.02 eV that the coupling takes from the end members' gaps in r²SCAN, in proportion.", "In our tests two codes' mixing energies differed by up to 1.3 meV per atom, which here would be 0.03 eV in the interaction parameter.", "The distances are means over each shared site's 6 nearest atoms.", "Coordinates of k are in the reciprocal axes of the conventional cell."], "values": {"band_gap_eV": 5.59, "band_gap_with_spin_orbit_eV": 5.57, "gap_type": "indirect", "valence_top_at": "Γ", "conduction_bottom_at": "near k = (0.13, 0, 0.45)", "least_direct_gap_eV": 5.8, "gaps_to_the_conduction_edge_at_other_points_eV": {"near k = (0.12, 0, −0.36)": 5.78, "near k = (0.05, 0.5, −0.34)": 5.96, "near k = (0.27, 0.5, −0.36)": 5.97, "near k = (0.36, 0, 0.39)": 6.04, "zone-boundary point k = (0, 0.5, 0)": 6.04, "near k = (0.33, 0, −0.26)": 6.07}, "bowing_at_this_x_eV": 0.92, "end_members_gaps_in_this_structure_eV": {"InTaO4": 5.32, "ScTaO4": 5.84}, "mixing_energy_meV_per_atom": 2.2, "interaction_parameter_eV_per_shared_site": 0.058, "formation_energy_eV_per_atom": -3.182, "density_g_per_cm3": 7.37, "volume_Å3_per_atom": 11.8, "volume_above_vegards_law_percent": 0.0, "mean_nearest_neighbour_distances_Å": {"In–O": 2.16, "Sc–O": 2.12}}, "structure": {"cell": {"a": 4.821, "b": 5.728, "c": 5.131, "beta": 91.37}, "sites": [[{"In": 0.35, "Sc": 0.65}, "2e", 0, 0.1775, 0.25], ["Ta", "2f", 0.5, 0.6764, 0.25], ["O", "4g", 0.2375, 0.1173, 0.5962], ["O", "4g", 0.2835, 0.3945, 0.0641]], "relaxed_in": "r²SCAN", "starting_structure": "one between the relaxed InTaO4 and ScTaO4, both begun in the structure of InTaO4, which is a measured one from the Crystallography Open Database"}, "ground_state": {"method": "r²SCAN", "program": "our DFT code", "energy_above_hull_meV_per_atom": 2}, "repeats": [{"of": "a random alloy's supercell", "report": ["VASP and our DFT code each calculated the alloy's cell and its end members' again in r²SCAN, with the atoms held. The cell had fewer k-points than for its values, whose error the two codes share.", "VASP's mixing energy is 0.1 meV per atom lower, and its forces on the cell differ by up to 0.10 eV/Å.", "On those k-points the cell's gap is 4.46 eV in VASP, and 4.47 in our DFT code. HSE06 wasn't repeated."], "run_times": {"this_calculation": ["Our DFT code, r²SCAN single point with band energies (120 atoms, 1 k-point, bands at 2 k-points): 20 s on 16 vCPUs (AMD EPYC).", "Our DFT code, r²SCAN single point with band energies, 2 runs (12 atoms, bands at 2 k-points): 18 s (300 k-points) and 19 s (256 k-points) on 4 vCPUs (AMD EPYC)."]}}], "notes_on_the_results": {"notes": ["The bowing is of the gap from Γ to near k = (0.13, 0, 0.45), which is 5.46 eV in InTaO4 and 5.99 in ScTaO4.", "The structure is the supercell's average, in InTaO4's symmetry, and the atoms lie up to 0.06 Å from its sites. A learned potential took the relaxation's first steps, and DFT finished it.", "The formation energy is relative to tetragonal In, hcp Sc (ferromagnetic in r²SCAN, unlike the real metal; the moments lower that metal by about 40 meV per Sc atom), bcc Ta and O₂ molecules."]}, "run_times": {"this_property": ["Our DFT code, r²SCAN single point, 3 runs (12 atoms): from 5 s (48 k-points) to 14 s (72 k-points, spin-polarised) on 4 vCPUs (Intel Xeon), summing to 30 s.", "Our DFT code, r²SCAN relaxation (12 atoms, 72 k-points, 6 steps): 8 s on 4 vCPUs (Intel Xeon).", "Our DFT code, r²SCAN single point with band energies (12 atoms, 72 k-points, bands at 149 k-points): 15 s on 16 vCPUs (Intel Xeon).", "Our DFT code, r²SCAN single point with band energies, 2 runs (12 atoms, 72 k-points): 6 s (bands at 20 k-points) and 7 s (bands at 21 k-points) on 4 vCPUs (Intel Xeon).", "Our DFT code, r²SCAN+SOC single point with band energies (12 atoms, 48 k-points, bands at 16 k-points): 6 s on 16 vCPUs (AMD EPYC).", "The learned potential PET-MAD, first guess at the structure, which DFT may not use (12 atoms): 13 s on 4 vCPUs (AMD EPYC).", "Our DFT code, r²SCAN single point, 5 runs (12 atoms): from 8 s (80 k-points) to 12 s (300 k-points) on 4 vCPUs (AMD EPYC), summing to 46 s.", "Our DFT code, r²SCAN relaxation, 3 runs (12 atoms): from 7 s (48 k-points, 2 steps) to 12 s (72 k-points, 6 steps) on 4 vCPUs (AMD EPYC), summing to 29 s.", "Our DFT code, r²SCAN relaxation (120 atoms, 2×2×2 k-mesh, 5 steps): 79 s on 16 vCPUs (AMD EPYC).", "Our DFT code, r²SCAN single point with band energies, 2 runs: 7 s (12 atoms, 72 k-points, bands at 147 k-points) and 47 s (120 atoms, 1 k-point, bands at 8 k-points) on 16 vCPUs (AMD EPYC).", "Our DFT code, r²SCAN single point with band energies, 4 runs (12 atoms): from 6 s (10 k-points, bands at 8 k-points) to 10 s (72 k-points, bands at 39 k-points) on 4 vCPUs (AMD EPYC), summing to 32 s.", "The learned potential PET-MAD, relaxations of the shaken end members, with the choice of their supercell (120 atoms): 55 s on 4 vCPUs (AMD EPYC).", "Our DFT code, HSE06 single point with band energies, 4 runs (12 atoms, bands at 8 k-points): from 11 s (40 k-points) to 18 s (10 k-points) on 16 vCPUs (AMD EPYC), summing to 57 s.", "icet and the learned potential PET-MAD, search for a special quasirandom structure, and its relaxation to start DFT from (120 atoms): 50 s on 4 vCPUs (AMD EPYC).", "Our DFT code, r²SCAN+SOC single point with band energies, 2 runs (12 atoms, 10 k-points, bands at 8 k-points): 12 s each on 4 vCPUs (AMD EPYC).", "Our DFT code, HSE06 single point with unfolded bands (120 atoms, 1 k-point, bands at 8 k-points): 54 min on 16 vCPUs (AMD EPYC).", "Together these used 16 vCPU-hours.", "Of these, the runs added for a random alloy's supercell (methods run: r²SCAN, a learned potential, HSE06, r²SCAN+SOC) used 16 vCPU-hours.", "A calculation may also rest on runs that weren't added for it.", "Its runs, timed or not, include those on its pure end members."]}}